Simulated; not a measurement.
{"material": "amorphous Al₈₀B₂₀ oxynitride with 13% N", "family": "silicate glasses and oxynitrides", "design": {"base": "Al", "second": "B", "second_percent": 20, "third": null, "third_percent": 0, "fourth": null, "fourth_percent": 0, "nitrogen": 13}, "nominal_atomic_percent": {"Al": 33.22, "B": 8.3, "N": 7.6, "O": 50.88}, "method": "One cell of this glass, which learned potentials quenched from the melt and DFT then relaxed. One cell's values scatter about the glass's. Springs kept the hot anions from pairing. So fast a quench leaves more disorder than a real glass has, and the composition may really crystallise or unmix. VASP then calculated the cells in r²SCAN+rVV10 at one k-point, without spin. A cell counts as relaxed if no force is over 0.15 eV/Å. A learned potential proposes how the ions follow a strain or a field, and directions in which it slides are pinned. That can leave one cell's modulus a fifth too high. The moduli are Voigt's averages, an upper bound. Neighbours are counted within 1.32 times the cation's usual distance to its three nearest anions, and their means are over the cations. The mean bond length averages each kind of bond's median. The formation energy is from the elements' crystals and molecules, whose runs had their own cutoff and k-meshes, with no correction. The electrons' responses are plain r²SCAN's. The spectrum is of independent electrons on a finer mesh, with the empty bands raised by HSE06's shift. Tauc's line is fitted where α is 30,000 to 200,000 per cm, and no gap is given where it ends well below the cells' lowest transitions. The index is at 633 nm, from ε∞ in a finite field, with that spectrum's dispersion.", "check_against_measurements": {"summary": "Against measurements on dense films and bulk glasses of oxides and oxynitrides, this method's mean error, and its root-mean-square error in a change, were: density 1% low and 5% (45 cases); Young's modulus 18% low and 21% (29 cases); index 1% high and 3% (34 cases); dielectric constant κ 3% low and 37% (76 cases); Tauc gap 13% low and 23% (31 cases, and 1 with no value). Over amorphous materials of all sorts, they were 1% high and 2% for 50 bond lengths, and 1% high and 13% for 53 coordination numbers. No formation energy or thermal conductivity was compared.", "properties": {"density": {"bar": "met", "least_change_taken_as_resolved": "12%"}, "Young's modulus": {"bar": "missed, with an error in a change of 21% (23% among films), against a bar of 11% and 64% for predicting no change", "least_change_taken_as_resolved": "26%"}, "refractive index": {"bar": "missed, with an error in a change of 4.1% among films, against a bar of 3.5% and 19% for predicting no change", "least_change_taken_as_resolved": "7%"}, "dielectric constant κ": {"bar": "missed, with an error in a change of 37% (45% among films), against a bar of 15% and 90% for predicting no change", "least_change_taken_as_resolved": "57%"}, "Tauc gap": {"bar": "missed, with an error in a change of 23%, against a bar of 9% and 39% for predicting no change", "least_change_taken_as_resolved": "26%"}, "mean bond length": {"bar": "missed, with an error in a change of 2.7% among films, against a bar of 2% and 22% for predicting no change", "least_change_taken_as_resolved": "4%"}, "mean coordination number": {"bar": "missed, with an error in a change of 13% (15% among films), against a bar of 10% and 69% for predicting no change", "least_change_taken_as_resolved": "17%"}}}, "atoms_in_the_cell": {"Al": 33, "B": 9, "N": 8, "O": 51}, "density_g_per_cm3": 3.036, "youngs_modulus_gpa": 151.388, "mean_coordination": 4.238, "mean_bond_length_angstrom": 1.765, "formation_energy_ev_per_atom": -2.78, "static_dielectric_constant": 8.719, "refractive_index": 1.723, "tauc_gap_ev": 5.551, "bulk_modulus_gpa": 105.978, "shear_modulus_gpa": 59.983, "electronic_dielectric_constant": 2.918, "hse06_gap_between_levels_at_gamma_ev": 5.166, "failures": [], "structure_from_the_learned_potential": {"cubic_cell_side_angstrom": 10.173, "positions_angstrom": {"Al": [[0.81, 6.886, 4.992], [2.96, 9.016, 5.846], [1.347, 8.839, 9.01], [3.82, 6.69, 8.435], [7.932, 2.12, 6.58], [0.255, 5.872, 10.015], [8.277, 9.173, 8.98], [1.62, 0.644, 4.293], [9.989, 9.752, 6.495], [3.936, 0.046, 2.765], [9.529, 6.756, 7.628], [4.347, 2.203, 0.011], [7.468, 4.522, 4.794], [6.247, 8.709, 4.111], [3.891, 8.991, 0.095], [9.978, 3.858, 6.846], [5.01, 2.982, 2.6], [7.935, 4.13, 9.023], [7.932, 6.706, 2.343], [0.828, 6.447, 2.392], [7.94, 7.75, 5.68], [6.687, 6.321, 7.536], [9.087, 1.262, 1.231], [5.307, 3.636, 7.442], [4.78, 7.115, 2.419], [2.41, 3.832, 8.548], [5.846, 8.937, 7.43], [9.266, 9.256, 3.137], [8.707, 4.287, 1.904], [1.979, 3.824, 3.475], [5.86, 5.019, 0.296], [1.043, 1.58, 8.87], [9.64, 2.23, 4.111]], "B": [[3.493, 0.144, 8.224], [6.907, 0.95, 9.387], [6.77, 0.878, 2.825], [1.854, 6.144, 6.792], [1.29, 9.939, 1.521], [4.611, 4.072, 4.817], [1.353, 3.14, 0.542], [3.109, 6.012, 0.951], [6.534, 7.774, 0.384]], "N": [[6.29, 6.66, 1.336], [7.895, 7.726, 7.732], [9.508, 5.944, 1.458], [0.493, 5.613, 6.498], [7.945, 8.038, 3.697], [6.284, 4.867, 8.552], [2.28, 7.319, 6.091], [8.813, 3.302, 5.364]], "O": [[1.255, 2.442, 4.355], [1.163, 2.883, 7.601], [1.438, 9.997, 5.894], [7.58, 4.12, 0.567], [5.496, 8.279, 9.801], [7.964, 5.141, 3.251], [3.592, 5.875, 2.2], [10.024, 9.753, 8.39], [0.163, 2.124, 0.182], [3.963, 5.869, 10.032], [7.805, 8.252, 0.296], [6.552, 8.935, 5.806], [5.043, 7.515, 4.037], [4.136, 0.394, 9.408], [1.275, 5.45, 3.8], [1.815, 6.499, 0.878], [5.815, 4.171, 4.189], [0.444, 7.326, 8.935], [6.106, 1.931, 9.716], [9.961, 0.438, 4.091], [3.363, 10.076, 4.457], [0.511, 7.867, 3.429], [3.003, 8.135, 8.949], [8.719, 2.988, 7.952], [3.706, 3.53, 3.847], [5.156, 7.226, 7.432], [4.039, 3.152, 8.528], [10.082, 9.874, 1.558], [6.77, 10.135, 8.387], [7.417, 5.954, 5.904], [1.593, 3.505, 1.834], [4.052, 8.687, 1.807], [8.151, 0.709, 9.967], [2.381, 2.383, 9.959], [5.779, 10.147, 3.225], [9.227, 2.676, 2.429], [4.892, 3.74, 1.019], [4.203, 1.518, 1.799], [4.354, 4.33, 6.09], [4.133, 9.723, 7.143], [8.648, 0.592, 6.358], [2.011, 0.264, 2.541], [6.555, 2.183, 2.847], [9.724, 8.011, 5.974], [2.13, 0.298, 8.222], [9.163, 5.37, 8.743], [7.979, 0.364, 2.443], [6.281, 2.49, 6.635], [2.634, 5.513, 7.785], [1.912, 9.475, 0.417], [1.206, 4.345, 9.813]]}}, "structure_relaxed_by_dft": {"cubic_cell_side_angstrom": 10.157, "positions_angstrom": {"Al": [[0.809, 6.874, 4.983], [2.977, 8.981, 5.833], [1.356, 8.828, 8.994], [3.811, 6.667, 8.409], [7.907, 2.112, 6.56], [0.256, 5.869, 9.991], [8.266, 9.17, 8.974], [1.633, 0.638, 4.303], [9.979, 9.738, 6.482], [3.935, 0.049, 2.758], [9.515, 6.743, 7.608], [4.327, 2.199, 0.009], [7.457, 4.512, 4.786], [6.233, 8.696, 4.11], [3.892, 8.972, 0.086], [9.958, 3.84, 6.817], [4.996, 2.984, 2.592], [7.918, 4.118, 9.014], [7.926, 6.697, 2.343], [0.821, 6.44, 2.386], [7.931, 7.746, 5.677], [6.678, 6.306, 7.524], [9.075, 1.262, 1.232], [5.285, 3.626, 7.427], [4.762, 7.101, 2.429], [2.394, 3.811, 8.526], [5.847, 8.915, 7.427], [9.256, 9.243, 3.14], [8.694, 4.28, 1.9], [1.973, 3.816, 3.47], [5.833, 5.016, 0.291], [1.013, 1.554, 8.841], [9.631, 2.221, 4.104]], "B": [[3.5, 0.156, 8.206], [6.892, 0.962, 9.368], [6.76, 0.886, 2.825], [1.855, 6.12, 6.77], [1.295, 9.921, 1.526], [4.601, 4.079, 4.806], [1.349, 3.124, 0.542], [3.101, 5.999, 0.947], [6.529, 7.764, 0.389]], "N": [[6.278, 6.65, 1.344], [7.875, 7.723, 7.724], [9.488, 5.941, 1.449], [0.485, 5.598, 6.484], [7.934, 8.025, 3.701], [6.266, 4.854, 8.54], [2.289, 7.288, 6.067], [8.795, 3.29, 5.348]], "O": [[1.261, 2.437, 4.361], [1.15, 2.863, 7.576], [1.447, 9.955, 5.888], [7.561, 4.116, 0.571], [5.499, 8.273, 9.774], [7.969, 5.136, 3.253], [3.578, 5.861, 2.202], [10.014, 9.766, 8.39], [0.153, 2.118, 0.177], [3.966, 5.863, 10.014], [7.806, 8.244, 0.305], [6.541, 8.92, 5.798], [5.017, 7.51, 4.047], [4.137, 0.397, 9.398], [1.252, 5.434, 3.791], [1.805, 6.49, 0.871], [5.802, 4.196, 4.171], [0.443, 7.325, 8.91], [6.092, 1.953, 9.683], [9.956, 0.433, 4.098], [3.37, 10.052, 4.45], [0.511, 7.862, 3.425], [3.006, 8.116, 8.927], [8.69, 2.984, 7.929], [3.697, 3.523, 3.839], [5.151, 7.207, 7.418], [4.025, 3.141, 8.511], [10.068, 9.862, 1.562], [6.762, 10.129, 8.367], [7.431, 5.937, 5.907], [1.592, 3.489, 1.835], [4.053, 8.671, 1.8], [8.129, 0.712, 9.964], [2.371, 2.365, 9.94], [5.769, 10.135, 3.226], [9.214, 2.67, 2.426], [4.871, 3.738, 1.012], [4.208, 1.512, 1.788], [4.338, 4.332, 6.082], [4.142, 9.707, 7.13], [8.634, 0.588, 6.353], [2.016, 0.269, 2.546], [6.542, 2.194, 2.852], [9.712, 7.998, 5.974], [2.134, 0.298, 8.209], [9.137, 5.368, 8.736], [7.971, 0.368, 2.451], [6.259, 2.498, 6.595], [2.629, 5.487, 7.778], [1.916, 9.451, 0.421], [1.202, 4.339, 9.793]]}}, "run_times": ["melt and quench on the learned potential PET-MAD-S 1.6 (with VASP's single points, to correct its pressure), 6 runs (99 to 101 atoms): 6,334 to 6,759 s each on 4 vCPUs (AMD EPYC).", "r²SCAN+rVV10 relaxation in VASP, 6 runs (99 to 101 atoms): 182 to 498 s each on 16 vCPUs (AMD EPYC, Intel Xeon).", "r²SCAN response to a field in VASP, 4 runs (99 to 101 atoms): 392 to 1,128 s each on 16 vCPUs (AMD EPYC, Intel Xeon).", "r²SCAN+rVV10 force constants in VASP, 4 runs (99 to 101 atoms): 456 to 737 s each on 16 vCPUs (AMD EPYC).", "r²SCAN+rVV10 elastic constants in VASP, 6 runs (99 to 101 atoms): 536 to 872 s each on 16 vCPUs (AMD EPYC, Intel Xeon).", "HSE06 levels in VASP, 4 runs (99 to 101 atoms): 112 to 227 s each on 16 vCPUs (AMD EPYC).", "r²SCAN optical spectrum in VASP, 4 runs (99 to 101 atoms): 322 to 977 s each on 16 vCPUs (AMD EPYC, Intel Xeon)."]}